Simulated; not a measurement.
{"formula": "CuAlP2Se6", "space_group": "R3", "property": "point defect", "of": {"defect": "interstitial H"}, "method": {"name": "HSE06 supercell at one k-point, with the atoms held where r²SCAN+rVV10 left them after a search in PBEsol, and corrected for its size", "program": "VASP 6.6.1, with our DFT code for the band gap and the permittivities, and pydefect 0.10.1 for the correction", "known_error": "Hydrogen's levels were 0.09 eV from measured ones on average in eight semiconductors."}, "notes": ["Charges from +1 to −1 were calculated, in a supercell of 50 atoms whose images lie 9.9 Å apart. There, at one mean-value k-point, away from Γ, VASP relaxed 15 defect structures with PBEsol, and then, with r²SCAN+rVV10, the best at each charge that the defect held. A relaxation stops, often at its first step in the second functional, once it is predicted to gain under 4 meV more in the first or 8 meV in the second, and that gain is counted. One that runs out of steps may have up to 50 meV left. The size correction (after Kumagai and Oba) uses a static permittivity of 5.6 to 12.8 by axis.", "Only its likeliest places were calculated, so a lower one may have been missed. Only the nearest neighbours are listed, so longer bonds may be left out.", "The remaining notes are on the crystal's structure and ground state.", "r²SCAN+rVV10 puts Cu's and Ag's filled d levels too high, so such a compound's gap is typically 0.6 to 1.1 eV too narrow, and can close."], "caution": "The crystal's structure or ground state is in some doubt; see the notes after the results.", "values": {"host_band_gap_eV": 2.26, "stable_charges": [1, -1], "transition_levels": [{"charges": "+1/-1", "above_valence_band_eV": 1.26, "below_conduction_band_eV": 1.01}]}, "structure": {"cell": {"a": 6.299, "c": 20.07}, "sites": [["Cu", "3a", 0, 0, 0], ["Al", "3a", 0, 0, 0.4033], ["P", "3a", 0, 0, 0.6747], ["P", "3a", 0, 0, 0.7848], ["Se", "9b", 0.0105, 0.3477, 0.1454], ["Se", "9b", 0.0252, 0.6497, 0.9774]], "relaxed_in": "r²SCAN+rVV10", "starting_structure": "a calculated one from the Materials Project"}, "ground_state": {"method": "r²SCAN+rVV10", "program": "our DFT code", "energy_above_hull_meV_per_atom": 0, "magnetic_order": "none"}, "notes_on_the_results": {"notes": ["VASP then ran HSE06 on three of the defect's structures and on the perfect cell, with the atoms held. Those are the states that were stable in r²SCAN or might become so, and the hybrid hasn't tested any other charge. The valence-band top is the perfect cell's highest level, moved by r²SCAN's step from its k-point to the true top, and the gap of 2.3 eV is HSE06's by our DFT code.", "As the Fermi level rises through the gap, the defect's charge goes from +1 to −1. (+1/−1) lies 1.26 eV above the valence-band top and 1.01 eV below the conduction-band bottom. It takes more than one electron at once (negative U), and there the charge 0 lies 0.79 eV higher.", "Counting from the valence-band top, the study from r²SCAN+rVV10's energies, in the same gap, has (+1/−1) at 1.19 eV.", "At a charge of +1, it has 1 Se at 1.52 Å. At a charge of −1, it has 1 P at 1.43 Å.", "The remaining notes are on the crystal's structure and ground state.", "The crystal's relaxation moved far from the starting structure."]}, "run_times": {"this_property": ["Our DFT code, r²SCAN single point, 2 runs (10 atoms): 11 s (50 k-points) and 23 s (196 k-points) on 4 vCPUs (AMD EPYC).", "Our DFT code, r²SCAN single point with band energies, 4 runs (10 atoms): from 14 s (50 k-points, bands at 25 k-points) to 20 s (50 k-points, bands at 64 k-points) on 4 vCPUs (AMD EPYC), summing to 66 s.", "Our DFT code, HSE06 single point with band energies (10 atoms, 50 k-points, bands at 3 k-points): 74 s on 16 vCPUs (Intel Xeon).", "Our DFT code, r²SCAN DFPT Γ-point phonons, permittivity and Born charges with their ground state (10 atoms, 81 k-points, further k-points of its own for the field's response): 62 s on 16 vCPUs (AMD EPYC).", "pydefect, finite-size charge corrections, 17 runs: 2 to 3 s each on 4 vCPUs, summing to 39 s.", "Its runs, timed or not, include those on the perfect crystal, and the semilocal search for the defect's structures."]}}